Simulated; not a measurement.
{"formula": "Ni5PdPt6", "space_group": "Immm", "property": "relaxed structure and formation energy", "method": {"name": "r²SCAN", "program": "dft", "known_error": "On magnetic metals in our tests, it missed measured formation enthalpies by 0.08 eV per atom and volumes by 2% on average. Its competing phases and elements may have used any of our builds. Put on one zero, their energies agreed within 0.13 meV per atom in nine of ten, but about one magnetic run in fifty ended in another state."}, "notes": ["A learned potential took the relaxation's first steps, and DFT finished it. No distortion of lower symmetry was looked for, except any that an order of spins or orbitals brings, so the crystal may be unstable against one.", "The values with spin–orbit coupling rest on a further run, with no atom moved and the spins started along c. All the others leave it out.", "The hull is built from a list of measured and predicted phases of these elements, in the same method. Most of those were relaxed by a learned potential and then loosely by DFT, which in a few left the potential's cell as it was.", "In our tests the cohesive energies of 22 transition metals missed by 0.4 eV per atom on average, and a compound carries its elements' errors in proportion.", "The states at the Fermi level are averaged over about 0.1 eV.", "A label such as Ni1 counts that element's sites, in the structure's order.", "The formation energy is relative to ferromagnetic fcc Ni, fcc Pd (ferromagnetic in r²SCAN, unlike the real metal; the moments lower that metal by about 10 meV per Pd atom) and fcc Pt.", "Our list of phases has no other structure of this formula, so none was compared.", "r²SCAN can give a metal moments that are too large, or that the real one lacks, and can choose the wrong order."], "structure": {"cell": {"a": 3.844, "b": 7.316, "c": 11.501}, "sites": [["Ni", "2a", 0, 0, 0], ["Ni", "4i", 0, 0, 0.3362], ["Ni", "4j", 0.5, 0, 0.1731], ["Pd", "2d", 0.5, 0, 0.5], ["Pt", "4h", 0, 0.2661, 0.5], ["Pt", "8l", 0, 0.2406, 0.1686]], "relaxed_in": "r²SCAN", "before_relaxation": {"source": "a calculated one from the Alexandria database", "space_group": "Immm", "cell": {"a": 3.866, "b": 7.427, "c": 11.56}, "sites": [["Ni", "2a", 0, 0, 0], ["Ni", "4i", 0, 0, 0.3351], ["Ni", "4j", 0.5, 0, 0.1725], ["Pd", "2d", 0.5, 0, 0.5], ["Pt", "4h", 0, 0.2649, 0.5], ["Pt", "8l", 0, 0.2414, 0.1685]]}}, "values": {"formation_energy_eV_per_atom": -0.111, "energy_above_hull_meV_per_atom": 17, "cohesive_energy_eV_per_atom": 5.23, "band_gap_eV": 0.0, "states_at_fermi_level_per_eV_per_atom": 0.97, "unenhanced_sommerfeld_coefficient_mJ_per_K2_per_mol_of_atoms": 2.28, "density_g_per_cm3": 16.13, "volume_Å3_per_atom": 13.48, "magnetic_order": "ferromagnetic", "kind_of_order_is_decided_in_this_method": true, "net_moment_μB_per_formula_unit": 7.02, "formation_energy_with_spin_orbit_eV_per_atom": -0.103, "band_gap_with_spin_orbit_eV": 0.0, "states_at_fermi_level_with_spin_orbit_per_eV_per_atom": 0.99, "dimensions_of_bonding": 3, "is_polar": false, "nearest_neighbours_Å": {"Ni–Pt": 2.57, "Ni–Pd": 2.69}, "neighbours": {"Ni1": "8 Pt (4 at 2.57 and 4 at 2.62 Å) and 4 Ni at 2.77 Å [cuboctahedron]", "Ni2": "8 Pt (2 at 2.61, 4 at 2.70 and 2 at 2.71 Å), 2 Ni at 2.69 Å and 2 Pd at 2.69 Å [cuboctahedron]", "Ni3": "8 Pt (4 at 2.61, 2 at 2.62 and 2 at 2.63 Å) and 4 Ni (2 at 2.69 and 2 at 2.77 Å) [cuboctahedron]", "Pd": "4 Ni at 2.69 Å and 8 Pt (4 at 2.71 and 4 at 2.74 Å) [cuboctahedron]", "Pt1": "6 Ni (2 at 2.57, 2 at 2.62 and 2 at 2.71 Å), 4 Pt at 2.73 Å and 2 Pd at 2.74 Å [cuboctahedron]", "Pt2": "7 Ni at 2.61 to 2.70 Å, 4 Pt (2 at 2.69 and 2 at 2.73 Å) and 1 Pd at 2.71 Å [cuboctahedron]"}, "shortest_distances_of_other_pairs_Å": {"Pd–Pd": 3.84}, "lowest_mixture_of_other_formulas": [{"formula": "NiPt", "space_group": "P4/mmm", "share_of_atoms": 0.667, "formation_energy_eV_per_atom": -0.132, "structure_is_from": "the Materials Project"}, {"formula": "NiPdPt2", "space_group": "P4/mmm", "share_of_atoms": 0.333, "formation_energy_eV_per_atom": -0.12, "structure_is_from": "Alexandria"}], "energy_above_that_mixture_meV_per_atom": 17}, "run_times": {"relaxation_and_ground_state": ["The learned potential PET-OMat, first guess at the structure, which DFT may not use (12 atoms): 6 s on 4 vCPUs (AMD EPYC).", "r²SCAN single point, 2 runs (12 atoms): 24 s (300 k-points, light settings) and 25 s (72 k-points, spin-polarised) on 4 vCPUs (Intel Xeon).", "r²SCAN single point, 37 runs (spin-polarised): from 6 s (12 atoms, 300 k-points, light settings) to 98 s (24 atoms, 144 k-points, light settings) on 16 vCPUs, summing to 12 min.", "r²SCAN relaxation, 4 runs (12 atoms, spin-polarised): from 16 s to 35 s (both of those: 540 k-points, 4 steps) on 16 vCPUs, summing to 1.7 min.", "r²SCAN single point with band energies (12 atoms, 540 k-points, bands at 233 k-points, spin-polarised): 22 s on 16 vCPUs (AMD EPYC).", "r²SCAN single point with density of states (12 atoms, 135 k-points, 1,080-point k-mesh for the density of states, spin-polarised): 38 s on 16 vCPUs (Intel Xeon).", "r²SCAN+SOC single point with density of states (12 atoms, 135 k-points, 1,080-point k-mesh for the density of states): 1.8 min on 16 vCPUs (Intel Xeon).", "Together these used 4.6 vCPU-hours."]}}